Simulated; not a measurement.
{"material": "amorphous SiO₂/largely crystalline HfO₂ with an oxide layer of 75% Sc and 25% Ba", "family": "dipole layers between amorphous silica and largely crystalline hafnia", "design": {"dopant": "Ba", "codopant": "Sc", "share": 75}, "added_cations_1e14_per_cm2": {"Ba": 1.81, "Sc": 5.44}, "method": "Learned potentials made this structure. NEP89 quenched the two films, and PET-MAD relaxed them, and then, with every mass set to 25 u, melted the middle of the stack at 5000 K, held it at 3200 K for 4.5 ps, cooled it to 1400 K in 9 ps and then to 100 K, and relaxed it. r²SCAN at 500 eV (PAW, Γ point, dipole correction) then relaxed it for up to 12 steps, towards 0.12 eV/Å. Atoms tagged 0 stayed where the potentials put them, and those tagged 2 moved as one body. The undoped stacks' and crystalline oxides' values were calculated beforehand in the DFT code, with the same PAW files. A threshold shift is the vacuum step of a blank, which is the same stack with a layer of HfO₂, less this stack's.", "check_against_measurements": "This method missed its check: for six elements, differences between mean shifts were 0.32 V off, where 0.25 was allowed and predicting no change gives 0.44. That supports a large change's direction, and not its size. The other quantities are unchecked. No measured shift was compared for Ba. Measured with Sc alone, in other stacks: −0.05 V for a whole film of its oxide, with fixed charge taken out (Adachi et al., ECS Transactions 11(4), 157, 2007).", "limits": "There is no silicon channel, gate metal or fixed charge, and the layer was put at the interface by hand. The potentials have no explicit long-range electrostatics. PET-MAD's energies favour large dipoles more than r²SCAN's do, so it probably exaggerates differences between layers. The slab's free faces can set its gap. The melt's height is fixed by an assumed volume for each oxide, which the added thickness mostly repeats.", "note": "This is one small glass. Its step scatters from glass to glass by 0.6 to 1.2 V, depending on the layer, so only the mean of many is a prediction. A state's shares are as the DFT code divides it among the atoms, and another division would give other shares.", "zero_of_the_shifts": "The blank only adds HfO₂ to HfO₂, which should shift nothing, yet its vacuum step lies 0.26 ± 0.05 V from that of the stack with no layer, for an unknown cause. So the zero of these shifts is unsure by about that much, and those from the blank were mostly more negative than the measured ones.", "threshold_shift_of_all_cells_V": {"mean": -0.555, "standard_error": 0.081, "cells": 128, "mean_from_the_stack_with_no_layer": -0.291}, "r2SCAN": {"vacuum_step_hafnia_less_silica_eV": -1.0, "slab_gap_eV": 4.212, "highest_filled_state_shares": {"O": 0.95, "Si": 0.0, "Hf": 0.05, "Sc": 0.0, "Ba": 0.0}, "lowest_empty_state_shares": {"O": 0.44, "Si": 0.0, "Hf": 0.49, "Sc": 0.06, "Ba": 0.01}, "threshold_shift_V": -0.29, "largest_force_left_eV_per_angstrom": 0.051, "dopants": {"Ba": {"effective_coordination_number": 6.35, "oxygen_bond_angstrom": 2.776, "share_of_its_oxygens_on_Si": 0.64, "share_of_its_oxygens_on_Hf": 0.36}, "Sc": {"effective_coordination_number": 4.6, "oxygen_bond_angstrom": 2.044, "share_of_its_oxygens_on_Si": 0.43, "share_of_its_oxygens_on_Hf": 0.52}}, "Si_O_Si_bridges": 43, "oxygens_on_one_Si": 10, "O_O_bonds": 0}, "structure_from_the_learned_potentials": {"cell_angstrom": [10.5, 10.5, 29.0], "elements": "O Si O Si O O O Si Si Si Si O O O O O O O Si O O O O O O O O Si Si O O O Si Si Si Si O O O O O Si O Si Si O O Si O O O Si Si Si O O Si O O O O O O O O O O Si Si O O Si O O O Hf Hf O O O O Hf Hf O O Hf O O O Hf Hf O Hf O O O O O O Hf Hf Hf O Hf Hf O O O O O O O O O Hf Hf Hf O O O O Hf Hf O O O Hf O O Hf O Hf Hf O Hf O O O O Hf O O O O O O Sc O O Sc Sc O O Sc O O O Ba O Sc Ba O Sc", "tags": "0001110010001000011100110010001011000011000011100001111111001111101111101221112211222212211111211122221112111111111222212222221111212121221222221111111111111111111", "positions_angstrom": [[5.39, 8.342, 5.8], [2.246, 3.444, 5.884], [2.34, 6.485, 7.868], [3.601, 8.908, 10.954], [8.903, 5.476, 10.339], [6.428, 9.262, 13.61], [1.194, 2.421, 5.167], [0.856, 8.887, 6.383], [7.797, 4.394, 10.004], [4.861, 2.137, 6.499], [2.404, 6.354, 6.239], [0.125, 1.775, 7.492], [9.632, 9.314, 10.426], [1.341, 10.381, 5.945], [5.27, 7.155, 8.116], [6.27, 3.005, 6.511], [5.158, 4.375, 8.359], [3.501, 3.549, 10.197], [1.824, 1.07, 11.052], [6.256, 7.051, 12.288], [3.773, 2.955, 5.592], [7.704, 4.504, 8.394], [5.682, 1.728, 17.842], [4.52, 2.793, 12.493], [3.962, 6.274, 5.87], [1.108, 8.76, 7.98], [2.497, 7.967, 10.17], [6.443, 4.4, 7.364], [5.823, 9.786, 6.414], [7.312, 9.922, 5.825], [7.537, 0.336, 10.303], [1.628, 7.661, 5.644], [6.851, 5.56, 12.495], [7.16, 1.799, 10.86], [0.986, 2.712, 8.472], [5.941, 8.342, 8.972], [6.418, 5.698, 6.371], [5.719, 9.681, 8.043], [3.017, 10.446, 11.03], [0.621, 8.273, 12.433], [4.353, 1.982, 8.05], [0.433, 1.247, 5.988], [5.031, 0.62, 5.94], [8.786, 10.09, 6.378], [10.168, 9.481, 11.974], [5.023, 8.693, 10.251], [3.962, 8.503, 12.523], [1.553, 7.498, 8.882], [9.752, 8.802, 6.115], [9.444, 0.815, 5.526], [1.853, 4.984, 5.549], [3.3, 3.562, 11.844], [10.455, 5.219, 10.083], [5.414, 8.018, 13.292], [0.57, 0.394, 11.848], [2.082, 2.372, 12.021], [7.969, 9.388, 14.23], [5.852, 2.329, 10.069], [0.121, 3.906, 9.119], [8.699, 10.322, 7.993], [7.506, 8.328, 9.335], [6.612, 4.804, 11.041], [8.386, 5.458, 13.028], [0.366, 6.638, 9.459], [1.5, 1.649, 9.594], [2.088, 3.343, 7.483], [0.597, 4.998, 11.525], [8.379, 9.722, 9.484], [4.685, 3.065, 9.219], [8.324, 2.886, 10.389], [7.214, 1.92, 12.466], [5.295, 6.881, 6.514], [6.288, 7.302, 20.059], [7.744, 0.453, 23.829], [7.416, 9.203, 22.016], [4.934, 5.608, 19.634], [7.392, 0.464, 17.41], [0.842, 7.562, 20.168], [10.185, 0.458, 23.778], [4.887, 9.209, 21.82], [5.768, 5.873, 17.85], [4.385, 2.654, 16.439], [1.053, 3.953, 22.305], [2.493, 3.952, 23.831], [4.934, 7.458, 23.778], [8.89, 5.703, 23.405], [5.823, 0.403, 20.137], [7.744, 3.953, 23.833], [2.166, 2.203, 22.017], [1.838, 3.604, 18.651], [7.392, 7.084, 18.07], [3.826, 4.134, 18.729], [10.362, 2.522, 16.354], [3.751, 7.244, 19.608], [2.494, 0.452, 23.831], [0.396, 1.545, 14.817], [7.81, 10.375, 15.545], [0.953, 0.226, 20.215], [7.416, 2.204, 22.018], [3.638, 5.702, 23.406], [3.639, 9.202, 23.405], [6.303, 3.954, 22.306], [1.35, 3.858, 16.697], [10.16, 5.873, 19.644], [10.036, 9.366, 19.682], [2.166, 9.203, 22.016], [9.306, 4.105, 15.566], [6.207, 3.607, 15.912], [9.02, 7.625, 19.152], [0.755, 4.165, 20.171], [8.646, 10.414, 18.788], [6.024, 3.908, 20.18], [4.725, 1.586, 14.89], [2.679, 7.351, 16.606], [4.974, 2.232, 19.716], [1.052, 0.453, 22.305], [8.89, 2.204, 23.406], [10.185, 3.958, 23.775], [10.139, 2.21, 21.821], [8.461, 2.165, 17.152], [7.744, 7.453, 23.83], [1.054, 7.453, 22.303], [8.889, 9.203, 23.405], [2.494, 7.452, 23.829], [10.138, 9.212, 21.819], [10.137, 5.712, 21.82], [5.133, 9.025, 19.603], [0.845, 9.287, 18.055], [3.022, 1.942, 19.472], [2.183, 7.74, 18.431], [2.166, 5.702, 22.016], [1.995, 0.494, 18.465], [6.303, 7.453, 22.305], [3.456, 9.56, 18.671], [6.303, 0.452, 22.304], [0.619, 1.997, 18.192], [7.416, 5.702, 22.019], [10.185, 7.458, 23.776], [1.194, 5.849, 18.24], [3.639, 2.202, 23.407], [4.888, 2.209, 21.822], [4.934, 3.957, 23.778], [4.934, 0.455, 23.777], [4.887, 5.712, 21.821], [7.621, 6.156, 16.229], [2.98, 5.003, 12.463], [7.832, 4.128, 16.958], [8.97, 9.929, 13.003], [8.559, 5.212, 18.59], [5.92, 2.757, 13.762], [2.04, 5.616, 15.981], [2.848, 1.353, 16.791], [6.43, 8.966, 17.98], [5.484, 5.612, 15.561], [4.962, 7.282, 14.632], [3.766, 4.539, 15.798], [0.768, 5.995, 14.437], [2.563, 0.189, 14.439], [6.002, 4.826, 13.664], [9.15, 6.134, 14.723], [9.865, 2.928, 12.85], [8.65, 8.014, 14.677], [1.497, 6.371, 12.629]]}, "structure_after_r2SCAN": {"cell_angstrom": [10.5, 10.5, 29.0], "elements": "O Si O Si O O O Si Si Si Si O O O O O O O Si O O O O O O O O Si Si O O O Si Si Si Si O O O O O Si O Si Si O O Si O O O Si Si Si O O Si O O O O O O O O O O Si Si O O Si O O O Hf Hf O O O O Hf Hf O O Hf O O O Hf Hf O Hf O O O O O O Hf Hf Hf O Hf Hf O O O O O O O O O Hf Hf Hf O O O O Hf Hf O O O Hf O O Hf O Hf Hf O Hf O O O O Hf O O O O O O Sc O O Sc Sc O O Sc O O O Ba O Sc Ba O Sc", "tags": "0001110010001000011100110010001011000011000011100001111111001111101111101221112211222212211111211122221112111111111222212222221111212121221222221111111111111111111", "positions_angstrom": [[5.39, 8.342, 5.8], [2.246, 3.444, 5.884], [2.34, 6.485, 7.868], [3.608, 8.876, 10.95], [8.876, 5.469, 10.328], [6.407, 9.089, 13.504], [1.194, 2.421, 5.167], [0.856, 8.887, 6.383], [7.796, 4.357, 9.993], [4.861, 2.137, 6.499], [2.404, 6.354, 6.239], [0.125, 1.775, 7.492], [9.651, 9.232, 10.386], [1.341, 10.381, 5.945], [5.27, 7.155, 8.116], [6.27, 3.005, 6.511], [5.158, 4.375, 8.359], [3.467, 3.549, 10.164], [1.809, 1.024, 11.028], [6.167, 6.867, 12.244], [3.773, 2.955, 5.592], [7.704, 4.504, 8.394], [5.53, 1.236, 17.673], [4.476, 2.692, 12.376], [3.962, 6.274, 5.87], [1.108, 8.76, 7.98], [2.514, 7.976, 10.131], [6.443, 4.4, 7.364], [5.823, 9.786, 6.414], [7.312, 9.922, 5.825], [7.556, 0.292, 10.289], [1.628, 7.661, 5.644], [6.732, 5.366, 12.459], [7.148, 1.755, 10.82], [0.986, 2.712, 8.472], [5.941, 8.342, 8.972], [6.418, 5.698, 6.371], [5.719, 9.681, 8.043], [3.022, 10.415, 11.052], [0.67, 8.216, 12.424], [4.353, 1.982, 8.05], [0.433, 1.247, 5.988], [5.031, 0.62, 5.94], [8.786, 10.09, 6.378], [10.177, 9.385, 11.935], [5.041, 8.699, 10.26], [3.933, 8.398, 12.503], [1.553, 7.498, 8.882], [9.752, 8.802, 6.115], [9.444, 0.815, 5.526], [1.853, 4.984, 5.549], [3.252, 3.504, 11.809], [10.43, 5.211, 10.083], [5.371, 7.854, 13.259], [0.556, 0.314, 11.798], [2.022, 2.337, 11.987], [7.946, 9.122, 14.12], [5.842, 2.277, 10.032], [0.121, 3.906, 9.119], [8.699, 10.322, 7.993], [7.51, 8.302, 9.304], [6.548, 4.699, 10.966], [8.262, 5.18, 12.97], [0.378, 6.63, 9.483], [1.503, 1.614, 9.568], [2.088, 3.343, 7.483], [0.542, 4.934, 11.523], [8.393, 9.683, 9.468], [4.681, 3.062, 9.216], [8.32, 2.845, 10.367], [7.19, 1.834, 12.426], [5.295, 6.881, 6.514], [6.124, 6.717, 19.9], [7.572, -0.152, 23.657], [7.244, 8.598, 21.844], [4.783, 5.017, 19.451], [7.249, 0.009, 17.335], [0.703, 6.97, 20.005], [10.013, -0.147, 23.606], [4.716, 8.605, 21.648], [5.631, 5.338, 17.688], [4.231, 2.264, 16.307], [0.882, 3.348, 22.133], [2.322, 3.347, 23.659], [4.763, 6.853, 23.606], [8.718, 5.098, 23.233], [5.664, -0.174, 19.957], [7.572, 3.348, 23.661], [1.995, 1.598, 21.845], [1.696, 2.965, 18.489], [7.242, 6.606, 17.984], [3.689, 3.534, 18.503], [10.152, 2.038, 16.231], [3.595, 6.646, 19.46], [2.322, -0.153, 23.659], [0.225, 1.125, 14.687], [7.788, 10.005, 15.496], [0.835, -0.362, 20.044], [7.244, 1.6, 21.846], [3.467, 5.098, 23.234], [3.468, 8.597, 23.233], [6.132, 3.35, 22.134], [1.225, 3.274, 16.548], [10.018, 5.303, 19.476], [9.904, 8.809, 19.516], [1.994, 8.598, 21.844], [9.173, 3.693, 15.465], [6.029, 3.25, 15.774], [8.898, 7.087, 18.998], [0.63, 3.602, 19.982], [8.525, 9.906, 18.666], [5.845, 3.322, 20.012], [4.541, 1.29, 14.696], [2.668, 6.752, 16.509], [4.798, 1.651, 19.548], [0.881, -0.152, 22.133], [8.718, 1.599, 23.234], [10.013, 3.354, 23.603], [9.967, 1.605, 21.649], [8.258, 1.745, 17.074], [7.573, 6.848, 23.658], [0.882, 6.848, 22.131], [8.718, 8.598, 23.233], [2.322, 6.847, 23.657], [9.966, 8.608, 21.647], [9.966, 5.107, 21.648], [4.962, 8.454, 19.454], [0.702, 8.712, 17.878], [2.845, 1.357, 19.349], [2.046, 7.171, 18.285], [1.994, 5.097, 21.844], [1.853, -0.086, 18.286], [6.132, 6.848, 22.133], [3.301, 8.978, 18.516], [6.131, -0.152, 22.132], [0.454, 1.395, 18.015], [7.245, 5.098, 21.847], [10.013, 6.853, 23.604], [0.989, 5.321, 18.015], [3.467, 1.597, 23.235], [4.717, 1.604, 21.65], [4.762, 3.352, 23.606], [4.763, -0.15, 23.605], [4.716, 5.107, 21.649], [7.509, 5.794, 16.129], [2.942, 4.931, 12.472], [7.657, 3.703, 16.828], [8.952, 9.756, 12.953], [8.368, 4.696, 18.494], [5.806, 2.535, 13.705], [1.831, 5.093, 15.9], [2.758, 0.884, 16.699], [6.28, 8.457, 17.869], [5.256, 5.326, 15.475], [4.933, 7.11, 14.599], [3.603, 4.132, 15.625], [0.606, 5.687, 14.38], [2.429, -0.168, 14.282], [5.864, 4.633, 13.608], [9.009, 5.817, 14.677], [9.813, 2.788, 12.809], [8.569, 7.698, 14.473], [1.431, 6.247, 12.668]]}, "run_times": ["melt and quench of 2 cells with the learned potential PET-MAD, 64 runs (163 atoms): 2,089 to 5,390 s each on 4 vCPUs (AMD EPYC, Intel Xeon).", "r²SCAN relaxation, 128 runs (163 atoms): 116 to 1,160 s each on 16 vCPUs (AMD EPYC, Intel Xeon).", "HSE06 single point, 4 runs (163 atoms): 442 to 1,558 s each on 16 vCPUs (AMD EPYC, Intel Xeon)."]}